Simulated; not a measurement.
{"formula": "CrFe4Pt", "space_group": "F-43m", "property": "relaxed structure and formation energy", "method": {"name": "r²SCAN", "program": "dft", "known_error": "On magnetic metals in our tests, it missed measured formation enthalpies by 0.08 eV per atom and volumes by 2% on average. Its competing phases and elements may have used any of our builds. Put on one zero, their energies agreed within 0.13 meV per atom in nine of ten, but about one magnetic run in fifty ended in another state."}, "notes": ["A learned potential took the relaxation's first steps, and DFT finished it. No distortion of lower symmetry was looked for, except any that an order of spins or orbitals brings, so the crystal may be unstable against one.", "The values with spin–orbit coupling rest on a further run, with no atom moved and the spins started along c. All the others leave it out.", "The hull is built from a list of measured and predicted phases of these elements, in the same method. Most of those were relaxed by a learned potential and then loosely by DFT, which in a few left the potential's cell as it was.", "In our tests the cohesive energies of 22 transition metals missed by 0.4 eV per atom on average, and a compound carries its elements' errors in proportion.", "The states at the Fermi level are averaged over about 0.1 eV.", "The formation energy is relative to antiferromagnetic bcc Cr, ferromagnetic bcc Fe and fcc Pt.", "Our list of phases has no other structure of this formula, so none was compared.", "r²SCAN puts the magnetic metals Cr, Fe and Co too low in energy beside many of their compounds, so one that has been made can seem unstable, most of all where that element is among its competing phases. In our tests, the formation energies of CoSb, Co₂P, Zr₂Co, HfCo₂, FeGe, FeSi and Cr₃Si lay about 0.1 to 0.2 eV per atom above measured ones, but those of Pt's alloys with Cr or Fe (CrPt₃, FePt, FePt₃ and Fe₃Pt) lay about as far below.", "r²SCAN can give a metal moments that are too large, or that the real one lacks, and can choose the wrong order."], "structure": {"cell": {"a": 6.759}, "sites": [["Cr", "4a", 0, 0, 0], ["Fe", "16e", 0.625, 0.625, 0.625], ["Pt", "4c", 0.25, 0.25, 0.25]], "relaxed_in": "r²SCAN", "before_relaxation": {"source": "a calculated one from the Alexandria database", "space_group": "F-43m", "cell": {"a": 6.683}, "sites": [["Cr", "4a", 0, 0, 0], ["Fe", "16e", 0.6249, 0.6249, 0.6249], ["Pt", "4c", 0.25, 0.25, 0.25]]}}, "values": {"formation_energy_eV_per_atom": -0.076, "energy_above_hull_meV_per_atom": 93, "cohesive_energy_eV_per_atom": 4.71, "band_gap_eV": 0.0, "states_at_fermi_level_per_eV_per_atom": 0.51, "unenhanced_sommerfeld_coefficient_mJ_per_K2_per_mol_of_atoms": 1.2, "density_g_per_cm3": 10.12, "volume_Å3_per_atom": 12.87, "magnetic_order": "ferrimagnetic", "kind_of_order_is_decided_in_this_method": true, "net_moment_μB_per_formula_unit": 7.29, "formation_energy_with_spin_orbit_eV_per_atom": -0.071, "band_gap_with_spin_orbit_eV": 0.0, "states_at_fermi_level_with_spin_orbit_per_eV_per_atom": 0.51, "dimensions_of_bonding": 3, "is_polar": false, "nearest_neighbours_Å": {"Fe–Fe": 2.39, "Cr–Fe": 2.8, "Fe–Pt": 2.8}, "neighbours": {"Cr": "12 Fe at 2.80 Å and 4 Pt at 2.93 Å", "Fe": "6 Fe at 2.39 Å, 3 Pt at 2.80 Å and 3 Cr at 2.80 Å [icosahedron]", "Pt": "12 Fe at 2.80 Å and 4 Cr at 2.93 Å"}, "lowest_mixture_of_other_formulas": [{"formula": "Fe8Pt", "space_group": "R-3", "share_of_atoms": 0.75, "formation_energy_eV_per_atom": -0.118, "structure_is_from": "our own calculations"}, {"formula": "CrPt", "space_group": "P4/mmm", "share_of_atoms": 0.167, "formation_energy_eV_per_atom": -0.477, "structure_is_from": "the Materials Project"}, {"formula": "Cr", "share_of_atoms": 0.083}], "energy_above_that_mixture_meV_per_atom": 93}, "run_times": {"relaxation_and_ground_state": ["The learned potential PET-OMat, first guess at the structure, which DFT may not use (6 atoms): 7 s on 4 vCPUs (AMD EPYC).", "r²SCAN single point, 13 runs (spin-polarised): from 7 s (6 atoms, 5×5×5 k-mesh) to 41 s (12 atoms, 256 k-points, light settings) on 4 vCPUs (AMD EPYC), summing to 3.8 min.", "r²SCAN single point (12 atoms, 256 k-points, spin-polarised, light settings): 18 s on 16 vCPUs (AMD EPYC).", "r²SCAN relaxation, 2 runs (6 atoms, 8×8×8 k-mesh, spin-polarised, 5 steps): 20 to 23 s each on 4 vCPUs (AMD EPYC).", "r²SCAN relaxation (6 atoms, 8×8×8 k-mesh, spin-polarised, 7 steps): 15 s on 16 vCPUs (AMD EPYC).", "r²SCAN single point with band energies (6 atoms, 11×11×11 k-mesh, bands at 108 k-points, spin-polarised): 41 s on 4 vCPUs (AMD EPYC).", "r²SCAN single point with density of states (6 atoms, 6×6×6 k-mesh, 12×12×12 k-mesh for the density of states, spin-polarised): 20 s on 4 vCPUs (AMD EPYC).", "r²SCAN+SOC single point with density of states (6 atoms, 6×6×6 k-mesh, 12×12×12 k-mesh for the density of states): 23 s on 16 vCPUs (AMD EPYC).", "Together these used 38 vCPU-minutes."]}}